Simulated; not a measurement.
{"formula": "TmNiGa4", "space_group": "Cmcm", "property": "Seebeck coefficient against doping and temperature", "of": {"carriers": "electrons"}, "method": {"name": "Boltzmann equation at a constant relaxation time, on r²SCAN's bands with spin–orbit coupling", "program": "VASP 6.6.1 and BoltzTraP2 26.3.1", "known_error": "In our tests on six undoped semimetals at 300 K, it had the wrong sign in four, and missed the measured coefficients by 9 to 177 μV/K. In later tests with our DFT code on ScAs and WSi₂, whose bands overlap by over 1 eV, it had the right signs, and missed their small coefficients by up to 7 μV/K. Our only test on a doped crystal whose bands overlap by over 0.1 eV in r²SCAN was Cu₃SbSe₄, which is really a semiconductor, and there it missed measured coefficients by up to 340 μV/K."}, "notes": ["The bands are VASP's, with its own PAW files, since our DFT code can't give spin–orbit coupling with the PAW files that we made to hold 4f in the core. So their gap without the coupling can differ from the ground state's.", "Each mass is that of one parabolic band with as many electrons and the same conductivity or Seebeck coefficient. Those are of the electrons alone, and count the undoped crystal's own among them. The Seebeck mass is null where no such band was found.", "The values without an axis are for grains of all orientations side by side.", "While one sign of carrier conducts, the coefficient depends on how the relaxation time changes with energy, and not on its length. The second set of values has scattering in proportion to the density of states, which in doped crystals missed measurements by more, nearly always falling short, and sometimes had the wrong sign. Among undoped semimetals it had the measured sign in CoSi, NbP, NbAs, TaAs and ScAs, but on r²SCAN's bands not in Fe₂VAl.", "Doping only moves the Fermi level in the static crystal's bands, which is crude at 10²¹ per cm³. Phonon drag and polarons are left out, and whether the crystal can be so doped or so heated isn't calculated.", "The remaining notes are on the crystal's structure and ground state.", "Tm is calculated as trivalent, with its 4f electrons held in the core, so their moment and levels are left out. Its PAW file is pslibrary's, regenerated with an added f projector that was set by agreement with VASP."], "caution": "Some of these results are doubtful; see the notes after them.", "structure": {"cell": {"a": 4.026, "b": 14.965, "c": 6.541}, "sites": [["Tm", "4c", 0, 0.3788, 0.25], ["Ni", "4c", 0, 0.7248, 0.25], ["Ga", "4a", 0, 0, 0], ["Ga", "4c", 0, 0.5695, 0.25], ["Ga", "8f", 0, 0.1848, 0.0516]], "relaxed_in": "r²SCAN", "starting_structure": "a calculated one from the Materials Project"}, "values": {"seebeck_coefficient_microvolt_per_K": null}, "ground_state": {"method": "r²SCAN", "program": "our DFT code", "energy_above_hull_meV_per_atom": 0, "magnetic_order_without_4f_moments": "none"}, "notes_on_the_results": {"notes": ["The interpolation misses further points by about 32 meV and puts a band edge 62 meV beyond every calculated level, which is more than our check allows. So the figures are only a guide, and aren't counted as this crystal's values.", "The undoped crystal's own electrons and holes change the coefficient by 10 μV/K or more up to 10²¹ per cm³ at 300 K, up to 10²¹ at 600 K and up to 10²¹ at 900 K, and the second set's often at heavier doping and lower temperature too. Those values, of which some even have their sign reversed, hang on the overlap, and on giving electrons and holes the same relaxation time.", "The bands have an overlap of 2.42 eV, against an overlap of 2.34 eV without spin–orbit coupling. A narrow gap or an overlap can change much with the method, and these results with it. The 4f electrons of Tm are held in the core. That leaves out their moments, which would scatter the carriers, and their levels, which may lie in the gap and trap them.", "Within 0.3 eV of their bottom, the conduction bands have minima at the zone-boundary point k = (0.5, 0.5, 0) (2 valleys). Here k is in the reciprocal axes of the conventional cell. Valleys with a barrier of under 15 meV between them count as one.", "BoltzTraP2 interpolated the bands from 777 k-points that symmetry leaves distinct, and misses further points in and around the overlap by about 32 meV.", "If the real crystal has a gap, even HSE06 may leave it too narrow or closed, since the structure was relaxed without one, which can move the bonds that set it.", "The undoped values hang on the overlap, and the coefficient above all on the assumption that electrons and holes have the same relaxation time.", "No doping that was calculated gives the coefficient the carriers' own sign, so they have no power factor."]}, "run_times": {"this_property": ["VASP, r²SCAN single point (12 atoms, 24 k-points, light settings): 5.1 min on 4 vCPUs (AMD EPYC).", "VASP, r²SCAN single point (12 atoms, 240 k-points): 13 min on 16 vCPUs (AMD EPYC).", "VASP, r²SCAN single point with band energies (12 atoms, 240 k-points, bands at 142 k-points): 23 min on 16 vCPUs (AMD EPYC).", "VASP, r²SCAN+SOC single point with band energies, 7 runs (12 atoms, 320 k-points): from 3.2 h (bands at 131 k-points) to 5.5 h (bands at 42 k-points) on 32 vCPUs (AMD EPYC), summing to 29 h.", "BoltzTraP2, band interpolation and Boltzmann transport (12 atoms, 38 bands, 777 irreducible k-points): 38 s on 4 vCPUs (AMD EPYC).", "BoltzTraP2, band interpolation and search for valleys (12 atoms, 38 bands, 777 irreducible k-points): 21 s on 4 vCPUs (AMD EPYC).", "Together these used 945 vCPU-hours."]}}